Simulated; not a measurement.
{"formula": "Zn3InGaO6", "space_group": "R3m", "property": "point defect", "of": {"defect": "Zn vacancy", "site": ["Zn", "3a", 0, 0, 0.1243]}, "method": {"name": "r²SCAN supercell at one k-point, searched from several starting structures in PBEsol, corrected for its size, and set against HSE06's band edges", "program": "VASP 6.6.1, with our DFT code for the band edges and the permittivity, and pydefect 0.10.1 for the correction"}, "notes": ["At a charge of 0 or above, the vacancy's holes can bond the anions around it in many ways. So further starting structures brought those anions together, or moved one towards the empty site. The most promising new structures, if any, were also relaxed in r²SCAN, and count where it finds them clearly lower. A still lower one isn't ruled out.", "O₂ is taken as no richer than at 1000 K and 1 bar, and all else is at 0 K.", "The remaining notes are on the crystal's structure and ground state.", "The gap of an oxide of Zn, Cd, In or tetravalent Sn in r²SCAN is often half the real one."], "caution": "Some of these results are doubtful; see the notes after them.", "values": {"host_band_gap_eV": 2.8, "stable_charges": null, "transition_levels": [{"charges": "+3/0", "above_valence_band_eV": null, "below_conduction_band_eV": null}, {"charges": "0/-1", "above_valence_band_eV": null, "below_conduction_band_eV": null}, {"charges": "-1/-2", "above_valence_band_eV": null, "below_conduction_band_eV": null}], "formation_energy_with_fermi_level_at_valence_band_top_eV": {"+4": 3.09, "+3": null, "+2": 3.03, "+1": 3.77, "0": null, "-1": null, "-2": 6.86}, "formation_energy_with_fermi_level_in_mid_gap_eV": null, "growth_for_these_energies": {"favours_the_defect": "most", "chemical_potentials_from_elements_at_0_K_eV": {"Zn": -2.17}, "in_equilibrium_with": ["the phases into which the crystal would decompose, in its place", "O₂ gas at 1000 K and 1 bar", "solid ZnO from the Materials Project"]}, "opposite_growth": {"chemical_potentials_from_elements_at_0_K_eV": {"Zn": -0.21}, "in_equilibrium_with": ["the phases into which the crystal would decompose, in its place", "solid In₂O₃ from the Materials Project", "solid ZnO from the Materials Project", "solid InO from Alexandria"], "adds_to_formation_energy_eV": 1.96}, "unpaired_electrons": {"+3": 1, "0": 2, "-1": 1, "-2": 0}}, "structure": {"cell": {"a": 3.288, "c": 41.393}, "sites": [["Zn", "3a", 0, 0, 0], ["Zn", "3a", 0, 0, 0.1243], ["Zn", "3a", 0, 0, 0.5197], ["In", "3a", 0, 0, 0.2599], ["Ga", "3a", 0, 0, 0.3955], ["O", "3a", 0, 0, 0.0624], ["O", "3a", 0, 0, 0.1719], ["O", "3a", 0, 0, 0.3481], ["O", "3a", 0, 0, 0.4431], ["O", "3a", 0, 0, 0.5671], ["O", "3a", 0, 0, 0.9528]], "relaxed_in": "r²SCAN", "starting_structure": "a calculated one from the Materials Project"}, "ground_state": {"method": "r²SCAN", "program": "our DFT code", "energy_above_hull_meV_per_atom": 14, "magnetic_order": "none"}, "notes_on_the_results": {"notes": ["Charges from +4 to −2 were calculated, in a supercell of 99 atoms whose images lie 9.9 Å apart. There, at one mean-value k-point, away from Γ, VASP relaxed 35 defect structures with PBEsol, and then, with r²SCAN, the best at each charge that the defect held. A relaxation stops, often at its first step in the second functional, once it is predicted to gain under 4 meV more in the first or 8 meV in the second, and that gain is counted. One that runs out of steps may have up to 50 meV left. The size correction (after Kumagai and Oba) uses a static permittivity of 9.6 to 11.5 by axis. Of three sites it is on the one that is lowest at a charge of −2, by 0.10 and 0.50 eV in PBEsol. Its other charges were started only there, and on another site its levels may differ.", "Aligned by the mean electrostatic potential, HSE06's valence-band top lies 0.92 eV below r²SCAN's, and its conduction-band bottom 0.32 eV above r²SCAN's, whose gap is 1.55 eV with the supercell's settings. Unless it is said below, a deep level stays put while those edges move, so its depth changes by that edge's shift.", "At a charge of −2, its 4 nearest O (at first 1.99 Å away) move about 0.2 Å outwards. At a charge of −1, with one unpaired electron and 50% of the atoms' spin on three O, its 4 nearest O (at first 1.99 Å away) move about 0.15 Å outwards. At a charge of 0, with two unpaired electrons and 55% of the atoms' spin on four O, its 4 nearest O (at first 1.99 Å away) move about 0.15 Å outwards. At a charge of +3, with one unpaired electron and 67% of the atoms' spin on three O, one O atom nearby moves 2.2 Å, into the empty site, and then has 2 O at 1.39 to 1.48 Å.", "At a charge of +4 it or the atoms near it can rearrange, but the best such structure that was found seems to miss being stable by 0.69 eV (which isn't settled) where it comes nearest: one O atom nearby moves 2.0 Å, into the empty site, and then has 2 O at 1.37 to 1.49 Å, while one other O atom moves 1.5 Å towards the site, and 4 atoms have between them formed 3 O–O bonds of 1.37 to 1.50 Å.", "These energies put the crystal 14 meV per atom above its competing phases of other formulas, which is within the functional's error, so it is taken as level with them, which narrows the chemical potentials' range or fixes them.", "The following capture's numbers are only for information, and aren't settled, since the energy of one of its two charges isn't. At a charge of −2 the defect can capture a hole from the valence-band top, which frees 1.52 eV. The atoms then move, by 0.9 amu^½ Å in mass-weighted distance, and give 0.33 eV to phonons, so the emission peaks at 1.20 eV. Of that relaxation, 0.20 eV is the correction for the cell's size, mostly for the ions' polarisation beyond it. The motion and its forces are only those within the cell. By the forces that set off that motion, the phonons' mean energy is 57 meV, and so the Huang–Rhys factor is 5.7. That makes the band 0.32 eV wide at half its height in the cold, and 0.36 eV at 300 K. The two states' parabolas cross 1.1 eV up, which is the classical barrier to capture without light. Any error in HSE06's gap passes into these energies.", "This method gives each carrier all of its band edge's move from r²SCAN to HSE06, or none of it, though a carrier may really take a part. Carriers that several atoms near the defect share are given none, which may leave the calculated state too low at a charge of +3, +2, +1, 0 and −1. So the energy at a charge of +3, 0 or −1 turns on that, and isn't settled. That leaves the list of stable charges and the levels (+3/0), (0/−1) and (−1/−2) unsettled.", "These numbers aren't settled, and are only for information. The charges that came out stable are +3, 0, −1 and −2. With the Fermi level at the valence-band top, the formation energy came out at 2.40 eV at a charge of +3, 4.22 eV at 0 and 5.33 eV at −1. Counted from the valence-band top, the runs put the level (+3/0) at 0.61 eV, the level (0/−1) at 1.11 eV and the level (−1/−2) at 1.52 eV. In mid-gap the formation energy came out at 3.94 eV.", "The size correction reaches 2.1 eV, so the energy at a charge of +4 is less sure. Each charge's spin was chosen at a k-point that splits degenerate levels, and in PBEsol unless another came close there, so a higher one may be the true one. Only the nearest neighbours are listed, so longer bonds may be left out. HSE06 often makes so wide a gap too narrow, by a few tenths of an eV or, in the widest, by over 2 eV, so levels may lie further from one edge or both than is given, and one just inside the true gap may be missed. The edges' error also passes into the formation energies of charged states, and of those with a shallow or localised carrier."], "on_the_method": {"known_error": "This sort of defect wasn't checked systematically, but donors' levels deeper than 0.1 eV were 0.4 eV from measured ones on average, and anion vacancies' 0.6 eV; formation energies were 0.5 eV off for Schottky and Frenkel pairs, nearly all in halides, and a like calculation of neutral oxygen vacancies was 0.8 eV off."}}, "run_times": {"this_property": ["Our DFT code, r²SCAN single point (11 atoms, 100 k-points): 7 s on 4 vCPUs (Intel Xeon Platinum 8488C).", "Our DFT code, HSE06 single point with band energies (11 atoms, 100 k-points, bands at 1 k-point): 48 s on 16 vCPUs (AMD EPYC).", "Our DFT code, r²SCAN single point with band energies (11 atoms, 169 k-points, bands at 4 k-points): 10 s on 4 vCPUs (AMD EPYC).", "Our DFT code, r²SCAN DFPT Γ-point phonons, permittivity and Born charges with their ground state (11 atoms, 128 k-points, further k-points of its own for the field's response): 62 s on 16 vCPUs (AMD EPYC).", "pydefect, finite-size charge corrections, 44 runs: 2 to 6 s each on 4 vCPUs, summing to 1.8 min.", "Its runs, timed or not, include those on the perfect crystal, and any on an element, but not those behind its hull of competing phases."]}}